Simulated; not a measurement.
{"formula": "MgRh2P", "space_group": "Cmcm", "property": "electric field gradients and quadrupole couplings", "method": {"name": "r²SCAN", "program": "dft", "known_error": "In our tests on 74 crystals, 83 quadrupole couplings of various elements lay typically 10% from the measured ones, and within 25% four times in five, though small ones can be far off."}, "notes": ["The gradients are for atoms at rest. Vzz is the tensor's principal value of largest size. A coupling is the size of eQVzz/h, for the isotope's tabulated quadrupole moment Q (Stone, IAEA, INDC(NDS)-0833, 2021)."], "caution": "Some of these results are doubtful; see the notes after them.", "values": {"sites": {"Mg": {"Vzz_1e21_V_per_m2": -1.17, "asymmetry": 0.89, "Vzz_axis": "along c", "isotope": "25Mg", "quadrupole_coupling_size_MHz": 5.62, "highest_NQR_line_MHz": 1.51}, "Rh": {"Vzz_1e21_V_per_m2": -5.62, "asymmetry": 0.44}, "P": {"Vzz_1e21_V_per_m2": -3.78, "asymmetry": 0.72}}}, "structure": {"cell": {"a": 3.069, "b": 10.698, "c": 6.929}, "sites": [["Mg", "4c", 0, 0.0262, 0.25], ["Rh", "8f", 0, 0.3583, 0.0415], ["P", "4c", 0, 0.7586, 0.25]], "relaxed_in": "r²SCAN", "starting_structure": "a calculated one from the Alexandria database"}, "ground_state": {"method": "r²SCAN", "program": "dft", "energy_above_hull_meV_per_atom": 43, "magnetic_order": "none"}, "notes_on_the_results": {"notes": ["At Rh and P, a coarser mesh of k-points may change the gradient by up to a quarter, or by 0.04 × 10²¹ V/m² where it is small.", "Where the asymmetry is near 1, Vzz's sign and axis say little.", "The remaining notes are on the crystal's structure and ground state.", "The crystal lies 43 meV per atom above another structure of this formula, one from OQMD in space group Pnma."]}, "run_times": {"this_property": ["r²SCAN single point with electric field gradients, 2 runs (8 atoms): 7 s (1,800 k-points) and 65 s (3,600 k-points) on 16 vCPUs (AMD EPYC)."]}}